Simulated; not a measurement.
{"formula": "K2TeS4", "space_group": "C2/m", "property": "effective masses", "method": {"name": "r²SCAN+rVV10 without spin–orbit coupling or phonons, as the bare bands' conductivity masses, averaged over each edge's carriers at 300 K", "program": "The DFT code and BoltzTraP2 26.3.1", "known_error": "In our tests against HSE06 with spin–orbit coupling, r²SCAN's mean masses were 8% off for the electrons of 12 semiconductors and 13% off for the holes of nine, which were mostly too light."}, "notes": ["A carrier's mass is the harmonic mean over directions.", "The distance to the next band is the least at one k-point, among the states within 0.1 eV of the edge.", "Spin–orbit coupling on its heavy atoms can change the masses markedly.", "Coordinates of k are in the reciprocal axes of the conventional cell.", "The remaining notes are on the crystal's structure and ground state.", "The gap in r²SCAN+rVV10 is typically 20 to 30% too narrow, by our tests."], "structure": {"cell": {"a": 10.257, "b": 7.982, "c": 4.937, "beta": 113.99}, "sites": [["K", "4i", 0.3236, 0, 0.6867], ["Te", "2a", 0, 0, 0], ["S", "8j", 0.0788, 0.243, 0.7153]], "relaxed_in": "r²SCAN+rVV10", "starting_structure": "a calculated one, made by putting other elements into a structure from the Materials Project or the Crystallography Open Database and relaxing it with the learned potential PET-OMat"}, "values": {"electron_mass_mₑ": 1.0, "electron_masses_by_direction_mₑ": {"at 19° from [101]": 0.42, "along b": 3.5, "at 22° from [10−1]": 3.9}, "electron_density_of_states_mass_mₑ": 2.8, "effective_density_of_conduction_states_at_300_K_per_cm3": 1.2e+20, "conduction_bottom_at": "near k = (1, 0.29, −0.5)", "distance_to_the_next_conduction_band_eV": 0.09, "hole_mass_mₑ": 1.1, "hole_masses_by_direction_mₑ": {"along c": 0.69, "along b": 0.92, "normal to the bc plane": 4.0}, "hole_density_of_states_mass_mₑ": 4.2, "effective_density_of_valence_states_at_300_K_per_cm3": 2.2e+20, "valence_top_at": "near k = (0.76, 0.35, −0.31)", "distance_to_the_next_valence_band_eV": 0.35}, "ground_state": {"method": "r²SCAN+rVV10", "program": "dft", "energy_above_hull_meV_per_atom": 12, "magnetic_order": "none"}, "run_times": {"this_property": ["r²SCAN+rVV10 single point with band energies, 2 runs (7 atoms, 60 k-points): 9 s (bands at 89 k-points) and 12 s (bands at 2 k-points) on 4 vCPUs (Intel Xeon).", "r²SCAN+rVV10 single point with band energies, 4 runs (7 atoms, 60 k-points): from 10 s (bands at 285 k-points) to 12 s (bands at 320 k-points) on 16 vCPUs (Intel Xeon), summing to 43 s.", "BoltzTraP2, band interpolation and Boltzmann transport (7 atoms, 4 bands, 599 irreducible k-points): 5 s on 4 vCPUs (AMD EPYC).", "Together these used 13 vCPU-minutes."]}}